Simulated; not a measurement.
{"formula": "CdCr2Se4", "space_group": "Fd-3m", "property": "sound speeds, the Debye temperature, and rough estimates of the thermal conductivity", "method": {"name": "Christoffel's equation for sound, starting from the crystal as relaxed in MS2", "program": "VASP 6.6.1", "run_in": "MS2", "by_quantity": ["Debye temperature, longitudinal speed of sound, transverse speed of sound: MS2, from the elastic constants"], "in_general": "The elastic constants, from strained cells in the ground state's own method, give the speeds and the Debye temperature. Cahill's model gives the conductivity of a glass, and Slack's formula a rough one for the crystal, with no scattering calculated and the anharmonicity guessed from Poisson's ratio. In our test on 51 measured crystals, with r²SCAN's elastic constants, Slack's was typically off by a factor of 2.6, either way. The ground state's own program gives the stresses. Our own scripts fit the elastic constants to them, and apply the published formulas."}, "values": {"longitudinal_sound_speed_of_a_polycrystal_in_km/s": 4.46, "shear_sound_speed_of_a_polycrystal_in_km/s": 2.25, "Debye_mean_of_the_sound_speeds_in_km/s": 2.5, "highest_sound_speed_in_any_direction_in_km/s": 4.7, "lowest_sound_speed_in_any_direction_in_km/s": 1.82, "acoustic_impedance_of_a_polycrystal_in_MRayl": 25.3, "Debye_temperature_from_the_elastic_constants_in_K": 264, "least_lattice_thermal_conductivity_at_300_K_by_Cahill's_model_in_W/(m_K)": 0.59, "lattice_thermal_conductivity_at_300_K_by_Slack's_formula_in_W/(m_K)": 1.8}, "structure": {"origin_choice": 2, "cell": {"a": 10.768}, "sites": [["Cd", "8a", 0.125, 0.125, 0.125], ["Cr", "16d", 0.5, 0.5, 0.5], ["Se", "32e", 0.2647, 0.2647, 0.2647]], "relaxed_in": "MS2", "starting_structure": "a measured one from the Crystallography Open Database"}, "notes_on_the_results": {"notes": ["Sound, from the elastic constants by VASP's MS2: in a polycrystal 4.46 km/s lengthwise and 2.25 in shear, from a bulk modulus of 74.8 GPa, a shear modulus of 28.6 GPa and a density of 5.66 g/cm³. Its acoustic impedance is 25.3 MRayl.", "The three waves' speeds in km/s are 4.20, 2.59 and 2.59 along a. Over all directions they range from 1.82 to 4.70.", "Debye temperature: 264 K, from a mean speed of 2.50 km/s, which is over the single crystal's directions and weights the slowest waves most.", "Cahill's model gives 0.59 W/(m K) at 300 K for the conductivity that its lattice would have as a glass, which is roughly the least that it could have.", "Slack's formula gives 1.8 W/(m K) at 300 K, for 14 atoms in the primitive cell and a Grüneisen parameter of 1.98, which is only guessed from Poisson's ratio, 0.33. No scattering of phonons was calculated."]}, "run_times": {"this_calculation": ["The learned potential PET-OMat, finite-difference Hessian to precondition DFT's relaxation, 3 runs (14 atoms): 10 to 11 s each on 4 vCPUs (AMD EPYC), summing to 31 s.", "VASP, MS2 relaxation in a fixed cell for the elastic constants, 2 runs (14 atoms, 6×6×6 k-mesh, spin-polarised, 3 steps): 33 to 37 min each on 32 vCPUs (AMD EPYC).", "VASP, MS2 relaxation in a fixed cell for the elastic constants (14 atoms, 6×6×6 k-mesh, spin-polarised, 2 steps): 14 min on 16 vCPUs (Intel Xeon).", "Together these used 41 vCPU-hours."]}}